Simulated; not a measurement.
{"layers_of": "CH3O", "formula": "CH3O", "series": "Only the coverage changes.", "face": "TiSi(210)", "about": "Part of a network of reactions for the thermal atomic layer deposition of TiSi on itself. The slab was cut from the crystal at rev-vdW-DF2's lattice (a = 6.520, b = 3.632, c = 4.994 Å), and is 8.2 Å thick, with its lowest 56% of atoms held and Si outermost. In rev-vdW-DF2 it had the lowest surface energy of 38 endings of 9 low-index faces that aren't polar, each in its smallest cell, at chemical potentials midway between those of the film's equilibria with its two neighbouring solids. In rev-vdW-DF2's tests of this slab with Cl, CO and an adatom, a finer k-mesh than the energies' moved an energy of adsorption by up to 0.005 eV (0.3%), a wider cell (where the site was the same) by 0.006 eV (0.4%), and more held layers by 0.03 eV (1.6%), where the percentages are of those energies' mean size.", "method": "Plane-wave PAW DFT in our DFT code. rev-vdW-DF2 made the structures and vibrations, from starts that learned potentials proposed, and r²SCAN+rVV10, optB88-vdW and RPBE are single points on those structures. optB88-vdW is close kin to rev-vdW-DF2, so their agreement shows little. RPBE has no dispersion, so it binds large fragments too weakly, to the slab and to each other. A star marks what is adsorbed. Energies are electronic, with no zero-point energy unless they say so. PET-MAD ran with D3 dispersion. The slab is Ti32Si32, with its lowest 36 atoms held, in a cell of 0.97 nm² by 27.5 Å, with a dipole correction. Its k-mesh is 2×2 shifted for structures and 3×3 shifted for energies, which are extrapolated from a Gaussian smearing of 0.2 eV. Each energy had a search for lower electronic states. rev-vdW-DF2's also tested for a magnet, and the other methods have spin only where it found one. Each layer is the lowest that was found with every copy whole and touching the slab, and with no atom of the slab over about 1.8 Å from its site. It has to repeat with the cell, so an order that doesn't fit is missed. Copies may not come within bonding distance, of about 1.25 single bonds, except by metal, Si or B atoms, or as bare P. Nothing here tests a layer against breaking up, or against a compound of the film.", "known_errors": ["Against 9 binding energies of H, O and small molecules on Ru, Rh and Ir, derived from measurements, the mean absolute error was 0.33 eV (29% of the mean size) in rev-vdW-DF2, 0.49 (43%) in r²SCAN+rVV10, 0.33 (29%) in optB88-vdW and 0.29 (25%) in RPBE. In rev-vdW-DF2, all of them were too strong. RPBE's error is mostly that of NH₃ and two alkanes, which it binds too weakly or not at all. In rev-vdW-DF2, 7 differences between them of over 0.2 eV (0.61 on average) were 25% off, and 100% had the right sign. So rev-vdW-DF2 missed our pass mark (0.2 eV and 25%, with differences under 50% off and 85% right in sign). Trends between faces are barely tested. No measured case had a halogen, a precursor or a large ligand, or was on Mo or a compound.", "Against the 7 densest layers seen in vacuum on Ru and Rh, the mean absolute error was 0.10 of a layer (17% of the mean size) in rev-vdW-DF2, 0.14 (23%) in r²SCAN+rVV10, 0.10 (17%) in optB88-vdW and 0.08 (14%) in RPBE. Ours end where one more molecule binds by under 30 kT, partly at assumed temperatures, and Cl's and Br's were 56% and 31% too dense in rev-vdW-DF2, though slow sticking may limit the measured ones. Against 2 measured falls of binding with coverage on Ru, the mean absolute error was 0.18 eV (41% of the mean size) in rev-vdW-DF2, 0.15 (34%) in r²SCAN+rVV10, 0.18 (40%) in optB88-vdW and 0.07 (16%) in RPBE. So rev-vdW-DF2 met our pass mark (20% in the layers, and 0.2 eV and 50% in the falls). No measured case was of a large ligand, or on Mo or a compound.", "For 42 random fragments and faces, a search twice as long from another seed differed by 0.010 eV a copy on average over 216 counts (4% of their mean change with coverage), and 0.24 at worst, where no atom of the slab had moved by over 0.8 Å. Where one had, it was 0.037 eV a copy on average over 69 counts (11% of their mean change with coverage), and 0.23 at worst.", "In 54 random cases with no spin in the narrower cells, VASP's r²SCAN+rVV10 gave the changes in a copy's mean energy with coverage within 0.011 eV of this program's on average (2.4% of their mean size), and 0.05 eV at worst."], "search": "At each count the learned potential PET-MAD began 48 to 96 relaxations, of ordered and random arrangements and of changes to the lowest. Another learned potential also ranked the lowest, with short anneals. DFT relaxed up to 5 of each count, and a lower one may exist.", "reaction": "CH4(g) + H2O(g) → CH3O* + 1.5 H2(g)", "how_to_read": "A further copy's energy is the mean for those added since the row before. Structures have z from the clean slab's highest atom, and leave out H. Distances between copies leave out H. Only the last listed copy vibrates, with everything else still, and it needn't be a typical one.", "clean_face_in_rev-vdW-DF2": {"sides_Å": [[10.96, 0.0], [-4.55, 8.89]], "repeats_of_its_smallest_cell": 2, "work_function_eV": 4.59, "highest_atoms_Å": "Si 6.18 3.92 -0.66; Si 3.90 8.36 -0.66; Si 1.31 2.72 -0.66; Si -0.97 7.17 -0.66; Ti 3.59 3.91 -0.83; Ti 1.31 8.36 -0.83; Ti -0.22 0.63 -0.83; Ti -2.49 5.07 -0.83; Ti 5.59 6.35 -0.42; Ti 7.86 1.90 -0.42; Ti 0.66 5.27 -0.41; Ti 2.94 0.82 -0.42; Si 2.96 6.28 0.00; Si 5.24 1.83 0.00; Si -0.94 3.18 0.00; Si -3.21 7.63 0.00"}, "layers": [{"copies": 1, "per_nm²": 1.0, "each_further_copy_eV": {"rev-vdW-DF2": -0.14, "r²SCAN+rVV10": -0.02, "optB88-vdW": -0.26, "RPBE": 0.44, "range": "0.70 eV, 326% of their mean size (0.24 eV without RPBE)", "signs": "differ, but only by RPBE's"}, "in_rev-vdW-DF2": {"copies_by_their_bonds": {"O to 1 Ti": 1}, "bonds_to_the_slab_Å": {"O–Ti": "1.78"}, "mean_bader_charge_e": -0.5, "work_function_eV": 4.27, "largest_move_of_a_slab_atom_Å": 0.38, "the_last_copy's_wavenumbers_cm-1": "33 42 77 189 209 437 1126 1127 1136 1416 1428 1429 2893 2957 2971", "structure_Å": "C 7.53 1.09 2.99; O 7.81 1.59 1.72"}}, {"copies": 2, "per_nm²": 2.1, "each_further_copy_eV": {"rev-vdW-DF2": -0.17, "r²SCAN+rVV10": -0.04, "optB88-vdW": -0.3, "RPBE": 0.43, "range": "0.73 eV, 311% of their mean size (0.26 eV without RPBE)", "signs": "differ, but only by RPBE's"}, "mean_of_all_copies_eV": {"rev-vdW-DF2": -0.15, "r²SCAN+rVV10": -0.03, "optB88-vdW": -0.28, "RPBE": 0.43}, "in_rev-vdW-DF2": {"copies_by_their_bonds": {"O to 1 Ti": 2}, "bonds_to_the_slab_Å": {"O–Ti": "1.78 to 1.79"}, "to_the_nearest_other_copy_Å": "4.75", "mean_bader_charge_e": -0.51, "work_function_eV": 4.03, "largest_move_of_a_slab_atom_Å": 0.38, "the_last_copy's_wavenumbers_cm-1": "34 41 74 188 204 436 1124 1127 1135 1414 1428 1429 2891 2950 2965", "structure_Å": "C 7.62 0.99 2.97; O 7.82 1.59 1.72; C 5.32 5.43 2.96; O 5.54 6.03 1.72"}}, {"copies": 3, "per_nm²": 3.1, "each_further_copy_eV": {"rev-vdW-DF2": -0.05, "r²SCAN+rVV10": 0.06, "optB88-vdW": -0.19, "RPBE": 0.55, "range": "0.74 eV, 348% of their mean size (0.25 eV without RPBE)", "signs": "differ"}, "mean_of_all_copies_eV": {"rev-vdW-DF2": -0.12, "r²SCAN+rVV10": 0.0, "optB88-vdW": -0.25, "RPBE": 0.47}, "in_rev-vdW-DF2": {"copies_by_their_bonds": {"O to 1 Ti": 3}, "bonds_to_the_slab_Å": {"O–Ti": "1.79"}, "to_the_nearest_other_copy_Å": "4.73 to 4.84", "mean_bader_charge_e": -0.52, "work_function_eV": 3.9, "largest_move_of_a_slab_atom_Å": 0.4, "the_last_copy's_wavenumbers_cm-1": "35 45 70 187 205 439 1120 1124 1133 1413 1427 1428 2885 2944 2959", "structure_Å": "C -0.50 5.36 2.89; O 0.27 5.40 1.73; C 5.18 5.42 2.93; O 5.52 6.02 1.72; C 7.41 0.85 2.92; O 7.76 1.52 1.74"}}, {"copies": 4, "per_nm²": 4.1, "each_further_copy_eV": {"rev-vdW-DF2": -0.08, "r²SCAN+rVV10": 0.03, "optB88-vdW": -0.23, "RPBE": 0.54, "range": "0.77 eV, 350% of their mean size (0.26 eV without RPBE)", "signs": "differ, but only by RPBE's"}, "mean_of_all_copies_eV": {"rev-vdW-DF2": -0.11, "r²SCAN+rVV10": 0.01, "optB88-vdW": -0.25, "RPBE": 0.49}, "in_rev-vdW-DF2": {"copies_by_their_bonds": {"O to 1 Ti": 4}, "bonds_to_the_slab_Å": {"O–Ti": "1.79 to 1.80"}, "to_the_nearest_other_copy_Å": "4.79 to 4.81", "mean_bader_charge_e": -0.52, "work_function_eV": 3.78, "largest_move_of_a_slab_atom_Å": 0.4, "the_last_copy's_wavenumbers_cm-1": "36 58 74 186 203 439 1116 1124 1133 1412 1428 1428 2876 2938 2955", "structure_Å": "C -0.52 5.40 2.89; O 0.27 5.39 1.74; C 5.00 5.31 2.88; O 5.45 5.96 1.73; C 7.29 0.84 2.88; O 7.74 1.50 1.73; C 1.75 0.95 2.89; O 2.54 0.94 1.74"}}, {"copies": 6, "per_nm²": 6.2, "each_further_copy_eV": {"rev-vdW-DF2": 0.21, "r²SCAN+rVV10": 0.18, "optB88-vdW": 0.08, "RPBE": 1.44, "range": "1.36 eV, 285% of their mean size (0.13 eV without RPBE)", "signs": "agree"}, "mean_of_all_copies_eV": {"rev-vdW-DF2": 0.0, "r²SCAN+rVV10": 0.07, "optB88-vdW": -0.14, "RPBE": 0.81}, "in_rev-vdW-DF2": {"copies_by_their_bonds": {"O to 1 Ti": 3, "O to 1 Si and 1 Ti": 2, "O to 1 Si and 2 Ti": 1}, "bonds_to_the_slab_Å": {"O–Si": "1.75 to 1.79", "O–Ti": "1.82 to 2.29"}, "to_the_nearest_other_copy_Å": "2.56 to 3.51", "mean_bader_charge_e": -0.69, "work_function_eV": 3.24, "largest_move_of_a_slab_atom_Å": 0.39, "the_last_copy_is_bonded": "O to 1 Si and 2 Ti", "the_last_copy's_wavenumbers_cm-1": "145 171 191 303 366 459 934 1121 1147 1392 1427 1442 2951 3038 3046", "structure_Å": "C 7.01 2.40 2.91; O 7.65 1.91 1.77; C 1.51 7.72 2.34; O 1.86 7.31 1.00; C 4.74 7.45 2.41; O 4.49 6.49 1.37; C -1.01 5.14 2.60; O 0.05 5.30 1.71; C 1.96 0.56 2.95; O 2.64 0.82 1.77; C 2.80 4.25 2.25; O 2.63 4.80 0.91"}}, {"copies": 8, "per_nm²": 8.2, "each_further_copy_eV": {"rev-vdW-DF2": 0.52, "r²SCAN+rVV10": 0.58, "optB88-vdW": 0.39, "RPBE": 1.8, "range": "1.41 eV, 171% of their mean size (0.19 eV without RPBE)", "signs": "agree"}, "mean_of_all_copies_eV": {"rev-vdW-DF2": 0.13, "r²SCAN+rVV10": 0.19, "optB88-vdW": 0.0, "RPBE": 1.06}, "in_rev-vdW-DF2": {"copies_by_their_bonds": {"O to 1 Si and 2 Ti": 3, "O to 1 Ti": 2, "O to 1 Si and 1 Ti": 2, "O to 2 Ti": 1}, "bonds_to_the_slab_Å": {"O–Si": "1.76 to 1.83", "O–Ti": "1.84 to 2.45"}, "to_the_nearest_other_copy_Å": "2.50 to 3.33", "mean_bader_charge_e": -0.74, "work_function_eV": 2.77, "largest_move_of_a_slab_atom_Å": 0.43, "the_last_copy_is_bonded": "O to 1 Si and 2 Ti", "the_last_copy's_wavenumbers_cm-1": "151 193 217 309 366 448 943 1122 1141 1399 1430 1442 2945 3026 3031", "structure_Å": "C 1.28 7.44 2.21; O 1.65 7.02 0.88; C -0.40 1.57 2.24; O -0.88 1.82 0.90; C 6.78 4.83 2.15; O 7.14 5.54 0.98; C 6.80 1.76 3.01; O 7.60 1.79 1.87; C 2.64 0.29 3.04; O 2.82 0.83 1.78; C 4.50 7.46 2.49; O 4.38 6.48 1.45; C -0.84 4.87 2.53; O -0.12 4.31 1.43; C 2.77 4.17 2.20; O 2.65 4.73 0.87"}}, {"copies": 9, "per_nm²": 9.2, "each_further_copy_eV": {"rev-vdW-DF2": 1.45, "r²SCAN+rVV10": 1.46, "optB88-vdW": 1.27, "RPBE": 2.59, "range": "1.32 eV, 78% of their mean size (0.19 eV without RPBE)", "signs": "agree"}, "mean_of_all_copies_eV": {"rev-vdW-DF2": 0.27, "r²SCAN+rVV10": 0.33, "optB88-vdW": 0.14, "RPBE": 1.23}, "in_rev-vdW-DF2": {"copies_by_their_bonds": {"O to 1 Ti": 4, "O to 1 Si and 2 Ti": 2, "O to 2 Ti": 1, "O to 1 Si and 1 Ti": 1, "O to 1 Si": 1}, "bonds_to_the_slab_Å": {"O–Si": "1.70 to 1.79", "O–Ti": "1.82 to 2.50"}, "to_the_nearest_other_copy_Å": "2.49 to 3.03", "mean_bader_charge_e": -0.68, "work_function_eV": 2.96, "largest_move_of_a_slab_atom_Å": 0.43, "the_last_copy_is_bonded": "O to 1 Ti", "the_last_copy's_wavenumbers_cm-1": "156 164 202 231 262 386 1124 1127 1133 1416 1432 1437 2857 2904 2909", "structure_Å": "C 6.80 4.69 2.06; O 7.06 5.32 0.82; C 0.06 1.35 2.44; O -0.30 0.85 1.20; C 1.46 7.70 2.24; O 1.82 7.22 0.93; C 4.61 7.46 2.45; O 4.48 6.51 1.37; C 3.57 1.30 2.99; O 3.05 1.03 1.74; C -0.21 4.66 3.04; O 0.29 5.17 1.85; C 2.94 4.35 2.21; O 2.74 4.80 0.86; C -2.30 7.00 2.62; O -3.23 7.64 1.79; C 7.59 1.81 3.14; O 7.83 1.77 1.77"}}, {"copies": 10, "per_nm²": 10.3, "each_further_copy_eV": {"rev-vdW-DF2": 1.83, "r²SCAN+rVV10": 1.79, "optB88-vdW": 1.72, "RPBE": 3.33, "range": "1.61 eV, 74% of their mean size (0.11 eV without RPBE)", "signs": "agree"}, "mean_of_all_copies_eV": {"rev-vdW-DF2": 0.43, "r²SCAN+rVV10": 0.48, "optB88-vdW": 0.3, "RPBE": 1.44}, "in_rev-vdW-DF2": {"copies_by_their_bonds": {"O to 1 Si and 2 Ti": 5, "O to 1 Ti": 3, "O to 1 Si and 1 Ti": 2}, "bonds_to_the_slab_Å": {"O–Si": "1.78 to 1.83", "O–Ti": "1.90 to 2.38"}, "to_the_nearest_other_copy_Å": "2.50 to 2.88", "mean_bader_charge_e": -0.76, "work_function_eV": 2.61, "largest_move_of_a_slab_atom_Å": 0.54, "the_last_copy_is_bonded": "O to 1 Si and 1 Ti", "the_last_copy's_wavenumbers_cm-1": "171 199 240 287 340 437 985 1131 1137 1407 1415 1423 2930 3003 3025", "structure_Å": "C -1.14 2.39 2.30; O -1.24 2.00 0.92; C 3.53 3.34 2.13; O 4.02 2.71 0.93; C 2.27 0.83 3.31; O 2.46 0.70 1.95; C 5.16 0.23 2.33; O 4.99 0.41 0.91; C 5.48 5.82 3.25; O 5.40 5.86 1.87; C 6.79 3.09 2.42; O 6.75 2.14 1.36; C 6.19 8.50 2.15; O 6.39 8.14 0.79; C 0.61 4.90 3.35; O 0.65 4.85 1.97; C 2.58 6.94 2.28; O 2.01 6.92 0.96; C -2.07 6.29 2.23; O -2.87 6.27 1.05"}}, {"copies": 12, "per_nm²": 12.3, "mean_of_all_copies_eV": {"rev-vdW-DF2": 0.63, "r²SCAN+rVV10": 0.68, "optB88-vdW": 0.49, "RPBE": 1.66}, "in_rev-vdW-DF2": {"copies_by_their_bonds": {"O to 1 Si": 4, "O to 1 Si and 2 Ti": 3, "O to 1 Si and 1 Ti": 2, "C to 1 Ti; O to 1 Si and 2 Ti": 1, "O to 1 Ti": 1, "C to 1 Ti; H to 1 Ti; O to 1 Si and 2 Ti": 1}, "bonds_to_the_slab_Å": {"C–Ti": "2.47 to 2.59", "H–Ti": "2.02", "O–Si": "1.70 to 1.86", "O–Ti": "1.93 to 2.42"}, "to_the_nearest_other_copy_Å": "2.41 to 2.66", "mean_bader_charge_e": -0.81, "work_function_eV": 2.17, "largest_move_of_a_slab_atom_Å": 1.22, "the_last_copy_is_bonded": "O to 1 Si", "the_last_copy's_wavenumbers_cm-1": "125 167 196 237 270 418 1079 1130 1148 1428 1440 1449 2878 2916 2932", "structure_Å": "C 9.15 4.80 1.67; O 9.92 4.15 0.63; C 3.04 7.52 3.80; O 2.89 7.56 2.40; C 0.09 8.51 2.23; O 0.16 9.18 0.96; C 0.28 2.50 3.75; O 0.16 2.61 2.35; C 5.65 8.46 2.07; O 6.26 8.20 0.80; C 6.63 5.36 2.95; O 6.25 5.76 1.68; C 2.90 2.22 1.66; O 3.89 2.54 0.67; C 0.86 5.49 3.05; O 1.21 5.62 1.68; C 3.91 4.91 2.16; O 3.69 5.52 0.86; C -2.66 8.09 3.27; O -2.49 7.56 1.99; C 8.32 1.85 2.98; O 8.62 2.12 1.61; C 5.27 2.28 3.90; O 5.66 2.24 2.56"}}, {"copies": 14, "per_nm²": 14.4, "mean_of_all_copies_eV": {"rev-vdW-DF2": 1.19, "r²SCAN+rVV10": 1.23, "optB88-vdW": 1.06, "RPBE": 2.32}, "in_rev-vdW-DF2": {"copies_by_their_bonds": {"O to 1 Si and 2 Ti": 5, "O to 1 Si": 4, "O to 1 Ti": 2, "O to 1 Si and 1 Ti": 2, "C to 1 Ti; O to 1 Si and 2 Ti": 1}, "bonds_to_the_slab_Å": {"C–Ti": "2.59", "O–Si": "1.71 to 1.88", "O–Ti": "1.92 to 2.31"}, "to_the_nearest_other_copy_Å": "2.43 to 2.71", "mean_bader_charge_e": -0.8, "work_function_eV": 2.3, "largest_move_of_a_slab_atom_Å": 1.2, "the_last_copy_is_bonded": "O to 1 Ti", "the_last_copy's_wavenumbers_cm-1": "228 286 340 361 435 478 1113 1131 1142 1433 1457 1469 2892 2921 2983", "structure_Å": "C 7.56 3.18 3.08; O 7.66 2.74 1.77; C -3.45 8.72 3.78; O -3.31 8.26 2.46; C 3.96 4.78 1.76; O 3.67 5.53 0.56; C 4.62 2.99 3.89; O 5.03 2.60 2.61; C 3.83 0.37 3.02; O 3.84 0.67 1.63; C 1.31 5.37 3.10; O 1.44 5.44 1.68; C 9.67 0.83 2.04; O 9.77 1.53 0.78; C 2.80 7.72 3.78; O 3.02 7.16 2.52; C 1.81 2.50 1.88; O 2.28 2.60 0.54; C 6.55 0.47 1.86; O 6.12 1.08 0.64; C 7.59 5.43 1.62; O 7.53 6.37 0.54; C -0.94 6.55 1.88; O -1.03 6.07 0.55; C -0.56 3.03 3.78; O -0.77 3.48 2.46; C 5.54 6.67 3.28; O 5.49 6.75 1.91"}}], "denser_layers": "The search stopped once further copies bound over 3.5 eV more weakly than a lone one on PET-MAD. ", "lower_structures": ["In rev-vdW-DF2, with 12 in the cell, a start in which one of the slab's atoms left its site ended 0.64 eV a cell lower, so that layer is at best metastable.", "In rev-vdW-DF2, with 14 in the cell, a start in which one of the slab's atoms left its site ended 7.48 eV a cell lower, so that layer is at best metastable."], "whether_the_methods_agree_on_further_copies": {"margin_eV": 0.05, "on_each_member's_sign": {"agree": 4, "disagree": 4}, "on_each_pair's_order": {"agree": 25, "disagree": 0, "too_close_to_tell": 3}}, "doubts": ["Some of these results are doubtful; see the notes after them."], "notes_on_the_results": {"doubts": ["With 12, 14 in the cell, atoms of the slab move by up to 1.2 Å, which the listed structures don't show. So those energies include a lifting of atoms or a rebuilding of the face, which wasn't searched for itself. They can lie several eV a cell above the lowest, so no further copy's energy is listed between such a row and the next."]}, "run_times": ["a search for a fragment's layers with the learned potential PET-MAD (134 atoms): 4,542 s on 16 vCPUs (Intel Xeon).", "anneals by molecular dynamics, and relaxations with a learned potential, and not DFT, 10 runs (69 to 134 atoms): 85 to 152 s each on one shared H100.", "relaxations with a learned potential, and not DFT, 10 runs (69 to 134 atoms): 1 to 6 s each on one shared H100.", "rev-vdW-DF2 relaxation of a slab in our DFT code, 42 runs (64 to 134 atoms): 52 to 1,204 s each on 16 vCPUs (AMD EPYC, Intel Xeon).", "rev-vdW-DF2 single point on a slab in our DFT code, with a search for lower electronic states, 12 runs (64 to 134 atoms): 33 to 989 s each on 16 vCPUs (AMD EPYC, Intel Xeon).", "r²SCAN+rVV10 single point on a slab in our DFT code, with a search for lower electronic states, 11 runs (64 to 134 atoms): 89 to 516 s each on 16 vCPUs (AMD EPYC, Intel Xeon).", "optB88-vdW single point on a slab in our DFT code, with a search for lower electronic states, 11 runs (64 to 134 atoms): 38 to 103 s each on 16 vCPUs (AMD EPYC, Intel Xeon).", "RPBE single point on a slab in our DFT code, with a search for lower electronic states, 11 runs (64 to 134 atoms): 27 to 72 s each on 16 vCPUs (AMD EPYC, Intel Xeon).", "rev-vdW-DF2 force constants of an adsorbate by finite differences in our DFT code, 10 runs (69 to 134 atoms): 337 to 1,135 s each on 16 vCPUs (AMD EPYC, Intel Xeon)."]}